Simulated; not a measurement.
{"formula": "CaP4O11", "space_group": "Cmce", "property": "point defect", "of": {"defect": "C on O's site", "site": ["O", "16g", 0.0979, 0.0096, 0.2697]}, "method": {"name": "r²SCAN supercell at one k-point, searched from several starting structures in PBEsol, corrected for its size, and set against HSE06's band edges", "program": "VASP 6.6.1, with our DFT code for the band edges and the permittivity, and pydefect 0.10.1 for the correction", "known_error": "Twenty-four acceptors' levels were 0.26 eV from measured ones on average, and mostly too deep; formation energies were 0.5 eV off for Schottky and Frenkel pairs, nearly all in halides, and a like calculation of neutral oxygen vacancies was 0.8 eV off."}, "notes": ["Only the nearest neighbours are listed, so longer bonds may be left out.", "The remaining notes are on the crystal's structure and ground state.", "The gap in r²SCAN is typically 20 to 30% too narrow, by our tests."], "caution": "Some of these results are doubtful; see the notes after them.", "values": {"stable_charges": null, "transition_levels": null, "formation_energy_with_fermi_level_at_valence_band_top_eV": null, "formation_energy_with_fermi_level_in_mid_gap_eV": null}, "structure": {"cell": {"a": 12.715, "b": 12.182, "c": 12.708}, "sites": [["Ca", "8f", 0, 0.2335, 0.0281], ["P", "8d", 0.1792, 0, 0], ["P", "8f", 0, 0.094, 0.2876], ["P", "16g", 0.1736, 0.0619, 0.6622], ["O", "8e", 0.25, 0.3905, 0.25], ["O", "8f", 0, 0.1339, 0.3969], ["O", "8f", 0, 0.1667, 0.1958], ["O", "16g", 0.0979, 0.0096, 0.2697], ["O", "16g", 0.1251, 0.1047, 0.9788], ["O", "16g", 0.1266, 0.1502, 0.601], ["O", "16g", 0.2386, 0.0238, 0.403]], "relaxed_in": "r²SCAN", "starting_structure": "a calculated one from the Materials Project"}, "ground_state": {"method": "r²SCAN", "program": "our DFT code", "energy_above_hull_meV_per_atom": 0, "magnetic_order": "none"}, "notes_on_the_results": {"notes": ["Charges from +4 to −2 were calculated, in a supercell of 128 atoms whose images lie 12.2 Å apart. There, at one mean-value k-point, away from Γ, VASP relaxed 25 defect structures with PBEsol, and then, with r²SCAN, the best at each charge that the defect held. A relaxation stops, often at its first step in the second functional, once it is predicted to gain under 4 meV more in the first or 8 meV in the second, and that gain is counted. One that runs out of steps may have up to 50 meV left. The size correction (after Kumagai and Oba) uses a static permittivity of 3.9 to 5.7 by axis. Of three sites it is on the one that is lowest at a charge of −2, by 3.00 and 3.42 eV in PBEsol. Its other charges were started only there, and on another site its levels may differ. Of the seven sites that O has, only three were calculated.", "The band edges are HSE06's, by our DFT code, 7.4 eV apart. Aligned by the mean electrostatic potential, HSE06's valence-band top lies 0.85 eV below r²SCAN's, and its conduction-band bottom 0.32 eV above r²SCAN's, whose gap is 6.23 eV with the supercell's settings. Unless it is said below, a deep level stays put while those edges move, so its depth changes by that edge's shift.", "The defect's levels aren't settled, since at a charge of +4 and +3 the whole cell rearranged. Started from the same rearrangement, the perfect supercell gains nothing that matters in PBEsol, so the rearrangement is the defect's own, and reaches too far for this cell.", "The study goes on without counting those runs of the defect, so none of the numbers below is settled. That leaves no calculated state at a charge of +4 and +3, though one there may be stable. It may lie far lower, so any formation energy below may be far too high, and any charge beyond those that were calculated is a guess. As the Fermi level rises through the gap, the defect's charge goes from +2 to +1, then 0, then −1, then −2. (+2/+1) lies 0.63 eV above the valence-band top and 6.77 eV below the conduction-band bottom. (+1/0) lies 2.49 eV above the valence-band top and 4.91 eV below the conduction-band bottom. (0/−1) lies 3.11 eV above the valence-band top and 4.30 eV below the conduction-band bottom. (−1/−2) lies 5.64 eV above the valence-band top and 1.77 eV below the conduction-band bottom.", "At a charge of −2, it has 2 P at 1.60 to 1.64 Å, where O had 2 P at 1.56 to 1.63 Å, and lies 0.4 Å off the site. At a charge of −1, with one unpaired electron and 67% of the atoms' spin on one C, it has 2 P at 1.65 to 1.70 Å, where O had 2 P at 1.56 to 1.63 Å, and lies 0.5 Å off the site. At a charge of 0, it has 2 P at 1.72 Å, where O had 2 P at 1.56 to 1.63 Å, and lies 0.6 Å off the site. At a charge of +1, with one unpaired electron and 88% of the atoms' spin on one C and one O, it has 1 O at 1.45 Å and 2 P at 1.68 to 1.75 Å, where O had 2 P at 1.56 to 1.63 Å, and lies 0.3 Å off the site, and one O atom has moved 1.2 Å towards the defect's site. At a charge of +2, it has 1 O at 1.21 Å, where O had 2 P at 1.56 to 1.63 Å (of which 2 P are now 1.85 Å away), and lies 0.6 Å off the site, and 3 O atoms have moved 1.6 to 1.9 Å towards the defect's site.", "Formation energy, not settled: 3.97 eV with the Fermi level in mid-gap (1.45 eV at the valence-band top and −1.50 eV at the conduction-band bottom), under the conditions of growth that favour the defect most, with chemical potentials, counted from the elements at 0 K, of 0.00 eV for C and −3.04 eV for O, in equilibrium with elemental C, elemental P and solid CaP₂O₆. Where the energy is below zero, the defect would form until it had moved the Fermi level.", "At a charge of 0 the defect can capture an electron from the conduction-band bottom, which frees 4.30 eV. Its luminescence isn't settled, since its levels aren't, so these numbers are only for information. The atoms then move, by 3.6 amu^½ Å in mass-weighted distance, and give 1.89 eV to phonons, so the emission peaks at 2.41 eV. Of that relaxation, 0.37 eV is the correction for the cell's size, mostly for the ions' polarisation beyond it. The motion and its forces are only those within the cell. By the forces that set off that motion, the phonons' mean energy is 76 meV, and so the Huang–Rhys factor is 25. That makes the band 0.89 eV wide at half its height in the cold, and 0.94 eV at 300 K. The two states' parabolas cross 0.77 eV up, which is the classical barrier to capture without light. Any error in HSE06's gap passes into these energies.", "At a charge of +4 and +3 at least one starting structure didn't settle, or rearranged the whole cell, and is left out.", "These further numbers aren't settled. A state at a charge of +3 isn't counted, since the whole cell rearranged. If it is counted, then by r²SCAN's own states, at +3, +2, +1, 0, −1 and −2, (+3/+1) lies 0.80 eV above the valence-band top."]}, "run_times": {"this_property": ["Our DFT code, r²SCAN single point (64 atoms, 16 k-points): 17 s on 16 vCPUs (Intel Xeon).", "Our DFT code, HSE06 single point with band energies (64 atoms, 8 k-points, bands at 1 k-point): 4.5 min on 32 vCPUs (Intel Xeon).", "Our DFT code, r²SCAN single point with band energies (64 atoms, 32 k-points, bands at 4 k-points): 11 s on 16 vCPUs (AMD EPYC).", "Our DFT code, r²SCAN DFPT Γ-point phonons, permittivity and Born charges with their ground state (64 atoms, 16 k-points, further k-points of its own for the field's response): 9.6 min on 16 vCPUs (Intel Xeon).", "pydefect, finite-size charge corrections, 27 runs: 2 to 3 s each on 4 vCPUs, summing to 63 s.", "Its runs, timed or not, include those on the perfect crystal, and any on an element, but not those behind its hull of competing phases."]}}